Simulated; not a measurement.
{"material": "amorphous SiO₂/largely crystalline HfO₂ with an oxide layer of 50% Ag and 50% Sn", "family": "dipole layers between amorphous silica and largely crystalline hafnia", "design": {"dopant": "Ag", "codopant": "Sn", "share": 50}, "added_cations_1e14_per_cm2": {"Ag": 3.63, "Sn": 3.63}, "method": "Learned potentials made this structure. NEP89 quenched the two films, and PET-MAD relaxed them, and then, with every mass set to 25 u, melted the middle of the stack at 5000 K, held it at 3200 K for 4.5 ps, cooled it to 1400 K in 9 ps and then to 100 K, and relaxed it. r²SCAN at 500 eV (PAW, Γ point, dipole correction) then relaxed it for up to 12 steps, towards 0.12 eV/Å. Atoms tagged 0 stayed where the potentials put them, and those tagged 2 moved as one body. The undoped stacks' and crystalline oxides' values were calculated beforehand in the DFT code, with the same PAW files. A threshold shift is the vacuum step of a blank, which is the same stack with a layer of HfO₂, less this stack's.", "check_against_measurements": "This method missed its check: for six elements, differences between mean shifts were 0.32 V off, where 0.25 was allowed and predicting no change gives 0.44. That supports a large change's direction, and not its size. The other quantities are unchecked. No measured shift was compared for Ag. No measured shift was compared for Sn.", "limits": "There is no silicon channel, gate metal or fixed charge, and the layer was put at the interface by hand. The potentials have no explicit long-range electrostatics. PET-MAD's energies favour large dipoles more than r²SCAN's do, so it probably exaggerates differences between layers. The slab's free faces can set its gap. The melt's height is fixed by an assumed volume for each oxide, which the added thickness mostly repeats.", "note": "This is one small glass. Its step scatters from glass to glass by 0.6 to 1.2 V, depending on the layer, so only the mean of many is a prediction. A state's shares are as the DFT code divides it among the atoms, and another division would give other shares.", "zero_of_the_shifts": "The blank only adds HfO₂ to HfO₂, which should shift nothing, yet its vacuum step lies 0.26 ± 0.05 V from that of the stack with no layer, for an unknown cause. So the zero of these shifts is unsure by about that much, and those from the blank were mostly more negative than the measured ones.", "threshold_shift_of_all_cells_V": {"mean": -0.548, "standard_error": 0.089, "cells": 108, "mean_from_the_stack_with_no_layer": -0.274}, "r2SCAN": {"vacuum_step_hafnia_less_silica_eV": -1.253, "slab_gap_eV": 1.659, "highest_filled_state_shares": {"O": 0.37, "Si": 0.01, "Hf": 0.01, "Ag": 0.6, "Sn": 0.02}, "lowest_empty_state_shares": {"O": 0.55, "Si": 0.01, "Hf": 0.04, "Ag": 0.07, "Sn": 0.33}, "threshold_shift_V": 0.706, "largest_force_left_eV_per_angstrom": 0.058, "dopants": {"Ag": {"effective_coordination_number": 2.73, "oxygen_bond_angstrom": 2.219, "share_of_its_oxygens_on_Si": 0.44, "share_of_its_oxygens_on_Hf": 0.67}, "Sn": {"effective_coordination_number": 4.6, "oxygen_bond_angstrom": 2.001, "share_of_its_oxygens_on_Si": 0.24, "share_of_its_oxygens_on_Hf": 0.76}}, "Si_O_Si_bridges": 44, "oxygens_on_one_Si": 8, "O_O_bonds": 0}, "structure_from_the_learned_potentials": {"cell_angstrom": [10.5, 10.5, 29.0], "elements": "O O Si Si O O O O O Si O O O Si Si Si O O Si O Si O O Si O Si O Si O O O O O O O Si Si O Si O Si Si Si O O O Si Si O Si O O O O Si O O Si O O O O O O Si O O O O O Si O Hf O O O O Hf Hf Hf O O O O O Hf O Hf O Hf O O O O Hf Hf O O Hf O O O Hf Hf Hf O O O O Hf O O Hf O O Hf Hf O O O O O O O O Hf O Hf O O O O Hf O O O Hf Hf O Hf O O Hf O O O O Ag O Ag O Sn Sn Sn O Ag O Ag O Sn O O", "tags": "010111000101001111101011001110110110000000100001010000011011101101010011221212221111212121112222121211121222112221121122122111121112122122211212111111111111111111", "positions_angstrom": [[4.548, 9.423, 6.282], [9.904, 3.528, 9.316], [1.286, 8.733, 8.892], [0.601, 2.529, 9.8], [7.178, 0.204, 16.183], [4.179, 10.395, 9.969], [8.358, 1.677, 8.453], [8.595, 7.397, 7.746], [8.01, 4.345, 7.558], [4.733, 6.308, 10.262], [7.079, 8.586, 5.793], [0.087, 1.445, 10.89], [4.397, 6.359, 8.67], [4.321, 5.8, 7.173], [4.884, 9.403, 11.083], [2.824, 10.224, 13.35], [8.716, 8.735, 9.803], [4.067, 2.448, 10.846], [7.746, 6.14, 11.286], [0.946, 1.65, 8.435], [9.35, 7.371, 9.159], [2.76, 8.645, 8.204], [6.064, 1.498, 9.704], [1.07, 5.763, 16.447], [8.089, 6.135, 5.567], [7.242, 4.876, 6.213], [6.527, 9.636, 11.177], [4.442, 1.476, 9.648], [4.126, 9.797, 12.462], [6.336, 0.711, 5.311], [4.507, 7.841, 10.798], [3.751, 5.177, 10.934], [6.229, 2.314, 7.35], [0.018, 6.714, 15.719], [5.624, 2.12, 13.836], [0.662, 1.818, 6.824], [0.393, 9.435, 6.217], [3.767, 2.085, 8.285], [6.037, 2.273, 5.752], [2.039, 2.406, 6.248], [8.977, 3.139, 8.022], [6.831, 1.205, 8.351], [0.312, 10.425, 11.412], [0.237, 0.528, 5.918], [6.647, 10.227, 7.73], [4.456, 2.57, 5.612], [3.451, 2.866, 6.867], [8.072, 9.044, 11.256], [1.895, 8.942, 5.775], [3.178, 3.697, 11.335], [9.952, 2.892, 6.739], [6.951, 3.549, 5.241], [3.434, 4.455, 7.149], [9.718, 8.455, 5.624], [8.378, 7.651, 6.159], [3.194, 1.114, 14.086], [1.741, 3.441, 10.559], [3.227, 8.516, 6.63], [9.308, 9.926, 11.902], [8.06, 5.099, 12.424], [1.391, 10.47, 12.616], [3.613, 6.975, 6.303], [2.563, 8.928, 14.314], [6.276, 5.949, 10.586], [6.135, 9.835, 6.232], [8.846, 6.147, 10.078], [0.512, 7.299, 9.068], [7.855, 7.627, 12.025], [0.296, 9.447, 7.83], [5.799, 5.492, 6.607], [4.033, 2.516, 14.078], [1.111, 9.527, 10.293], [1.324, 0.189, 22.229], [5.159, 8.943, 21.75], [0.887, 1.966, 18.097], [10.456, 0.193, 23.702], [1.015, 7.272, 20.14], [9.161, 1.938, 23.33], [1.323, 7.189, 22.228], [9.161, 8.937, 23.332], [6.162, 1.921, 18.225], [3.685, 3.696, 19.895], [6.26, 0.189, 20.136], [8.988, 7.269, 19.748], [5.204, 7.192, 23.708], [7.486, 7.156, 18.319], [8.016, 0.188, 23.758], [4.889, 5.339, 19.63], [2.436, 1.939, 21.946], [10.053, 5.449, 19.665], [8.989, 3.673, 19.907], [3.307, 3.502, 12.951], [10.456, 7.192, 23.703], [8.016, 3.689, 23.756], [3.908, 8.937, 23.333], [6.572, 7.189, 22.234], [6.293, 7.092, 20.047], [10.409, 5.445, 21.745], [2.267, 0.257, 18.288], [7.684, 1.939, 21.946], [0.994, 5.685, 18.173], [8.746, 9.103, 17.885], [7.538, 3.653, 18.388], [1.324, 3.689, 22.229], [4.877, 8.964, 19.644], [8.015, 7.188, 23.759], [5.204, 0.191, 23.707], [7.685, 5.44, 21.945], [6.299, 3.755, 20.051], [4.776, 1.943, 19.67], [7.686, 8.938, 21.946], [5.204, 3.691, 23.708], [3.908, 5.438, 23.334], [3.729, 5.007, 17.781], [1.012, 3.753, 19.979], [3.909, 1.938, 23.335], [7.417, 0.274, 18.464], [3.798, 7.06, 19.78], [10.409, 8.943, 21.746], [5.158, 5.444, 21.751], [3.416, 8.991, 18.143], [10.456, 3.69, 23.701], [2.763, 3.69, 23.756], [3.397, 1.943, 18.072], [3.762, 0.204, 19.871], [10.085, 1.949, 19.611], [7.483, 7.38, 16.213], [6.573, 0.188, 22.235], [8.668, 1.964, 18.039], [5.424, 5.863, 14.744], [1.393, 4.203, 16.301], [2.764, 0.188, 23.757], [1.156, 8.704, 15.79], [10.409, 1.944, 21.744], [2.437, 8.939, 21.942], [1.018, 0.13, 19.98], [9.16, 5.439, 23.331], [6.572, 3.689, 22.234], [5.157, 1.944, 21.75], [2.215, 3.586, 18.257], [6.858, 3.609, 16.28], [2.763, 7.189, 23.756], [10.111, 8.979, 19.606], [2.436, 5.439, 21.944], [9.971, 9.337, 14.944], [3.972, 3.226, 15.521], [0.838, 8.713, 17.969], [4.099, 7.401, 14.417], [8.897, 1.748, 14.445], [0.275, 1.762, 15.68], [6.172, 5.458, 17.979], [5.055, 4.737, 16.25], [8.336, 9.082, 15.889], [2.294, 7.341, 18.524], [6.275, 8.964, 18.231], [8.81, 3.32, 13.096], [8.678, 5.39, 18.118], [7.781, 6.022, 14.451], [8.959, 0.192, 19.853], [7.101, 1.975, 15.152], [2.327, 6.927, 16.481], [1.704, 0.018, 16.371]]}, "structure_after_r2SCAN": {"cell_angstrom": [10.5, 10.5, 29.0], "elements": "O O Si Si O O O O O Si O O O Si Si Si O O Si O Si O O Si O Si O Si O O O O O O O Si Si O Si O Si Si Si O O O Si Si O Si O O O O Si O O Si O O O O O O Si O O O O O Si O Hf O O O O Hf Hf Hf O O O O O Hf O Hf O Hf O O O O Hf Hf O O Hf O O O Hf Hf Hf O O O O Hf O O Hf O O Hf Hf O O O O O O O O Hf O Hf O O O O Hf O O O Hf Hf O Hf O O Hf O O O O Ag O Ag O Sn Sn Sn O Ag O Ag O Sn O O", "tags": "010111000101001111101011001110110110000000100001010000011011101101010011221212221111212121112222121211121222112221121122122111121112122122211212111111111111111111", "positions_angstrom": [[4.548, 9.423, 6.282], [9.888, 3.545, 9.305], [1.286, 8.733, 8.892], [0.578, 2.543, 9.775], [6.653, 0.213, 16.116], [4.112, 10.441, 10.02], [8.358, 1.677, 8.453], [8.595, 7.397, 7.746], [8.01, 4.345, 7.558], [4.706, 6.327, 10.265], [7.079, 8.586, 5.793], [0.071, 1.467, 10.863], [4.397, 6.359, 8.67], [4.321, 5.8, 7.173], [4.779, 9.409, 11.119], [2.632, 10.173, 13.355], [8.646, 8.73, 9.788], [4.074, 2.515, 10.837], [7.716, 6.165, 11.297], [0.946, 1.65, 8.435], [9.337, 7.376, 9.168], [2.76, 8.645, 8.204], [6.055, 1.488, 9.702], [0.51, 5.782, 16.33], [8.089, 6.135, 5.567], [7.242, 4.876, 6.213], [6.424, 9.639, 11.212], [4.432, 1.503, 9.664], [3.957, 9.742, 12.491], [6.336, 0.711, 5.311], [4.436, 7.855, 10.783], [3.714, 5.208, 10.94], [6.229, 2.314, 7.35], [-0.532, 6.709, 15.566], [5.311, 2.181, 13.776], [0.662, 1.818, 6.824], [0.393, 9.435, 6.217], [3.767, 2.085, 8.285], [6.037, 2.273, 5.752], [2.039, 2.406, 6.248], [8.977, 3.139, 8.022], [6.831, 1.205, 8.351], [0.212, 10.437, 11.36], [0.237, 0.528, 5.918], [6.647, 10.227, 7.73], [4.456, 2.57, 5.612], [3.451, 2.866, 6.867], [7.98, 9.06, 11.231], [1.895, 8.942, 5.775], [3.115, 3.729, 11.288], [9.952, 2.892, 6.739], [6.951, 3.549, 5.241], [3.434, 4.455, 7.149], [9.718, 8.455, 5.624], [8.378, 7.651, 6.159], [2.958, 1.077, 14.07], [1.727, 3.471, 10.46], [3.227, 8.516, 6.63], [9.196, 9.988, 11.829], [8.038, 5.132, 12.43], [1.214, 10.421, 12.616], [3.613, 6.975, 6.303], [2.276, 8.918, 14.341], [6.244, 5.974, 10.598], [6.135, 9.835, 6.232], [8.824, 6.163, 10.094], [0.512, 7.299, 9.068], [7.804, 7.653, 12.018], [0.296, 9.447, 7.83], [5.799, 5.492, 6.607], [3.724, 2.511, 14.029], [1.062, 9.538, 10.278], [0.637, 0.224, 22.137], [4.471, 8.978, 21.658], [0.287, 1.994, 18.025], [9.768, 0.227, 23.61], [0.36, 7.303, 20.033], [8.474, 1.973, 23.237], [0.636, 7.224, 22.136], [8.474, 8.972, 23.24], [5.548, 1.956, 18.136], [3.028, 3.732, 19.813], [5.596, 0.224, 20.039], [8.344, 7.311, 19.66], [4.517, 7.227, 23.616], [6.861, 7.194, 18.237], [7.328, 0.223, 23.665], [4.243, 5.366, 19.529], [1.748, 1.974, 21.853], [9.428, 5.48, 19.565], [8.354, 3.705, 19.835], [3.036, 3.487, 12.891], [9.769, 7.226, 23.61], [7.328, 3.724, 23.664], [3.221, 8.972, 23.241], [5.885, 7.224, 22.142], [5.629, 7.132, 19.956], [9.721, 5.479, 21.652], [1.651, 0.302, 18.206], [6.996, 1.974, 21.853], [0.382, 5.706, 18.056], [8.148, 9.153, 17.822], [6.932, 3.684, 18.329], [0.636, 3.724, 22.136], [4.243, 8.989, 19.549], [7.328, 7.223, 23.666], [4.517, 0.226, 23.614], [6.997, 5.475, 21.852], [5.64, 3.79, 19.962], [4.143, 1.975, 19.568], [6.999, 8.973, 21.854], [4.517, 3.726, 23.616], [3.22, 5.473, 23.242], [3.171, 4.982, 17.666], [0.364, 3.801, 19.882], [3.221, 1.972, 23.242], [6.792, 0.303, 18.382], [3.133, 7.07, 19.68], [9.722, 8.978, 21.653], [4.47, 5.478, 21.658], [2.792, 9.012, 18.068], [9.768, 3.725, 23.608], [2.076, 3.724, 23.664], [2.791, 1.976, 17.973], [3.111, 0.24, 19.775], [9.452, 1.978, 19.517], [6.91, 7.438, 16.144], [5.886, 0.223, 22.142], [8.055, 1.993, 17.96], [5.051, 5.798, 14.637], [0.864, 4.224, 16.19], [2.076, 0.223, 23.664], [0.683, 8.744, 15.662], [9.721, 1.978, 21.651], [1.75, 8.974, 21.85], [0.366, 0.155, 19.887], [8.473, 5.474, 23.238], [5.885, 3.724, 22.142], [4.47, 1.979, 21.658], [1.61, 3.617, 18.169], [6.383, 3.644, 16.238], [2.075, 7.223, 23.663], [9.472, 9.021, 19.504], [1.748, 5.474, 21.851], [9.467, 9.353, 14.886], [3.557, 3.202, 15.472], [0.219, 8.757, 17.844], [3.775, 7.392, 14.453], [8.486, 1.701, 14.465], [-0.004, 1.895, 15.466], [5.572, 5.503, 17.896], [4.554, 4.758, 16.165], [7.828, 9.102, 15.821], [1.641, 7.383, 18.432], [5.653, 8.995, 18.15], [8.494, 3.366, 13.265], [8.074, 5.421, 18.035], [7.488, 5.898, 14.51], [8.308, 0.227, 19.785], [6.702, 2.002, 15.152], [1.753, 6.95, 16.408], [1.195, 0.042, 16.258]]}, "run_times": ["melt and quench of 2 cells with the learned potential PET-MAD, 64 runs (162 atoms): 2,588 to 4,811 s each on 4 vCPUs (AMD EPYC, Intel Xeon).", "r²SCAN relaxation, 127 runs (162 atoms): 123 to 1,212 s each on 16 vCPUs (AMD EPYC, Intel Xeon).", "HSE06 single point, 3 runs (162 atoms): 427 to 565 s each on 16 vCPUs (AMD EPYC)."]}